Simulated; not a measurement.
{"formula": "Ti5ON4", "space_group": "Immm", "property": "electric field gradients and quadrupole couplings", "method": {"name": "r²SCAN", "program": "dft", "known_error": "In our tests on 74 crystals, 83 quadrupole couplings of various elements lay typically 10% from the measured ones, and within 25% four times in five, though small ones can be far off."}, "notes": ["The gradients are for atoms at rest. Vzz is the tensor's principal value of largest size. A coupling is the size of eQVzz/h, for the isotope's tabulated quadrupole moment Q (Stone, IAEA, INDC(NDS)-0833, 2021). A site's number counts its element's sites in the structure's order."], "caution": "Some of these results are doubtful; see the notes after them.", "values": {"sites": {"Ti1": {"Vzz_1e21_V_per_m2": 5.01, "asymmetry": 0.02, "isotope": "49Ti", "quadrupole_coupling_size_MHz": 29.9, "highest_NQR_line_MHz": 6.41}, "Ti2": {"Vzz_1e21_V_per_m2": 0.17, "asymmetry": 0.15, "isotope": "49Ti", "quadrupole_coupling_size_MHz": 0.992, "highest_NQR_line_MHz": 0.212}, "Ti3": {"Vzz_1e21_V_per_m2": -2.65, "asymmetry": 0.17, "isotope": "49Ti", "quadrupole_coupling_size_MHz": 15.8, "highest_NQR_line_MHz": 3.38}, "O": {"Vzz_1e21_V_per_m2": -0.1, "asymmetry": 0.06, "isotope": "17O", "quadrupole_coupling_size_MHz": 0.063, "highest_NQR_line_MHz": 0.019}, "N1": {"Vzz_1e21_V_per_m2": 0.16, "asymmetry": 0.81, "Vzz_axis": "along b (towards a neighbouring Ti)", "isotope": "14N", "quadrupole_coupling_size_MHz": 0.082, "highest_NQR_line_MHz": 0.078}, "N2": {"Vzz_1e21_V_per_m2": -0.17, "asymmetry": 0.71, "Vzz_axis": "along a", "isotope": "14N", "quadrupole_coupling_size_MHz": 0.086, "highest_NQR_line_MHz": 0.08}}}, "structure": {"cell": {"a": 2.994, "b": 4.236, "c": 15.031}, "sites": [["Ti", "2a", 0, 0, 0], ["Ti", "4i", 0, 0, 0.1991], ["Ti", "4i", 0, 0, 0.3939], ["O", "2d", 0.5, 0, 0.5], ["N", "4j", 0.5, 0, 0.0992], ["N", "4j", 0.5, 0, 0.2994]], "relaxed_in": "r²SCAN", "starting_structure": "a calculated one from the Alexandria database"}, "ground_state": {"method": "r²SCAN", "program": "dft", "energy_above_hull_meV_per_atom": 35, "magnetic_order": "none"}, "notes_on_the_results": {"notes": ["By Löwdin's projections, N1's p orbital along the axis of Vzz holds 1.44 electrons, and the two across it 1.44 each on average; N2's p orbital along the axis of Vzz holds 1.43 electrons, and the two across it 1.43 each on average. These counts move charge from anions to cations, so they compare only between sites with like neighbours, and to about 0.03 electron. In our tests an imbalance of under 0.2 electron followed the gradient poorly.", "At Ti1, Ti2, Ti3 and O, a coarser mesh of k-points may change the gradient by up to a quarter, or by 0.04 × 10²¹ V/m² where it is small.", "Where the asymmetry is near 1, Vzz's sign and axis say little."]}, "run_times": {"this_property": ["r²SCAN single point with electric field gradients, 2 runs (10 atoms): 11 s (2,160 k-points) and 22 s (4,480 k-points) on 16 vCPUs (AMD EPYC).", "r²SCAN single point (10 atoms, 960 k-points): 24 s on 4 vCPUs (AMD EPYC).", "Together these used 10 vCPU-minutes."]}}